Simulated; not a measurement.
{"step": "TaCl5* + H* → TaCl4* + HCl*", "covered_by": "H*, 21 in the cell, or 13.8 a nm²", "face": "TaSi₂(10-12)", "about": "Part of a network of reactions for the thermal atomic layer deposition of TaSi2 on itself. The slab was cut from the crystal at rev-vdW-DF2's lattice (a = 4.800, c = 6.586 Å), and is 7.6 Å thick, with its lowest 52% of atoms held and Si outermost. In rev-vdW-DF2 it had the lowest surface energy of 24 endings of 6 low-index faces that aren't polar, each in its smallest cell, at chemical potentials midway between those of the film's equilibria with its two neighbouring solids. In rev-vdW-DF2's tests of this slab with Cl, CO and an adatom, a finer k-mesh than the energies' moved an energy of adsorption by up to 0.009 eV (0.6%), a wider cell (where the site was the same) by 0.01 eV (0.7%), and more held layers by 0.06 eV (3.8%), where the percentages are of those energies' mean size.", "method": "Plane-wave PAW DFT in our DFT code. rev-vdW-DF2 made the structures and vibrations, from starts that learned potentials proposed, and r²SCAN+rVV10, optB88-vdW and RPBE are single points on those structures. optB88-vdW is close kin to rev-vdW-DF2, so their agreement shows little. RPBE has no dispersion, so it binds large fragments too weakly, to the slab and to each other. A star marks what is adsorbed. Energies are electronic, with no zero-point energy unless they say so. PET-MAD ran with D3 dispersion. The slab is Ta27Si60, with its lowest 45 atoms held, in a cell of 1.53 nm² by 25 Å, with a dipole correction. Its k-mesh is 2×2 shifted for structures and 3×3 shifted for energies, which are extrapolated from a Gaussian smearing of 0.2 eV. Each energy had a search for lower electronic states. rev-vdW-DF2's also tested for a magnet, and the other methods have spin only where it found one. In a bond or a structure the slab's atoms are marked (s) and the layer's (l), and z is from the slab's highest atom under the layer alone. Atoms count as bonded within 1.22 times the sum of their covalent radii plus 0.1 Å, and hollows of different stacking aren't told apart. Wavenumbers are with the slab held still, so by the reduced mass the stretch of a bond to one of its atoms is too low, by up to about half where that atom is much the lighter. The layer is held still too, so the stretch of a heavy atom's bond to one of its light atoms can be several times too low. The layer's copies are spectators, and whatever the equation names is added to them. Every structure has that same count, which stay whole on the slab but are arranged anew, and its energy is taken against the layer alone, as its own search arranged it, which needn't be the lowest way. What is added can squeeze the spectators into the rest of a small cell, which can cost more than on a wide face at this coverage. Only a metal atom that is added, bare or in a complex, may bond to spectators, and not if one of its ligands is their like. Any other bond to one counts as another species, and so as another step. Whether such a layer would form, or last at a process's temperature, isn't tested here. Each reactant and product is at its lowest found, in a cell of its own with the whole layer. But TaCl5* was sought by landing the free molecule, so a lower form may lie behind a barrier. A path may pass through such a form, and the values still count from the given one.", "the_layer_alone_in_rev-vdW-DF2": {"copies_by_their_bonds": {"H to 1 Si and 1 Ta": 13, "H to 1 Si": 7, "H to 2 Ta": 1}}, "search": "The learned potential PET-MAD began 18 scans and 40 guesses with the bonds half made, tried tops in 64 further arrangements of the spectators, and refined the lowest. DFT tried 3 of its lowest paths, and a lower one may exist. Moves between sites, of the spectators too, are taken to be faster than the step.", "known_errors": ["Against 15 barriers of small molecules on Ru, Rh, Ir and NiAl, derived from measurements (three are those of functionals that match molecular beams, one of them RPBE), the mean absolute error was 0.41 eV (46% of the mean size) in rev-vdW-DF2, 0.50 (55%) in r²SCAN+rVV10, 0.35 (39%) in optB88-vdW and 0.16 (18%) in RPBE. On average rev-vdW-DF2 put the 7 from the gas 0.56 eV (77%) too low, the 5 splittings on the surface 0.29 eV (31%) too low and the 3 recombinations 0.28 eV (22%) too high. In rev-vdW-DF2, 29 differences between them of over 0.2 eV (0.87 on average) were 58% off, and 86% had the right sign. So rev-vdW-DF2 missed our pass mark (0.2 eV and 25%, with differences under 50% off and 85% right in sign). RPBE met it. Trends between faces are barely tested. No measured case had a halogen, a precursor or a large ligand, or was on Mo or a silicide.", "In all 26 whole reactions that were checked against tabulated enthalpies (of metal halides, carbonyls and RuO₄), all four methods put the way from the gaseous precursor to the film too far uphill, by a mean 1.6 to 1.9 eV a molecule (47% to 57% of the mean size). Their spread doesn't show this error, and how it's shared among the steps is unknown.", "That check is of clean faces. Among spectators only two values were checked, water's binding among O on Ru and CO's barrier to burning among O on Rh (with 0.44 of a layer, against the measured 0.5), and the mean absolute error was 0.18 eV (20% of the mean size) in rev-vdW-DF2, 0.33 (37%) in r²SCAN+rVV10, 0.18 (21%) in optB88-vdW and 0.27 (30%) in RPBE. These are too few for a pass.", "A lower arrangement may exist. A fragment that is no step's reactant has seldom had such a start.", "Of 161 random states and tops on covered faces, a search twice as long from another seed found one lower by over 0.1 eV for 29 (18%), by 1.12 eV at most, and only a higher one for 25. It found one for 1 of the 2 that had none.", "In 14 random cases with no spin in the narrower cells, VASP's r²SCAN+rVV10 gave the saddles' heights over their two ends within 0.008 eV of this program's on average (1.0% of their mean size), and 0.04 eV at worst."], "outcome": "The top is a saddle that was converged on DFT's forces, with a negative curvature along its mode. DFT relaxations from its two sides gave the structures before and after it. Those could stop at 0.05 eV/Å, so either may be a shelf and no true minimum. It's the highest point of a path of several stages, not all of which DFT followed.", "top_above_the_reactants_eV": {"covered": {"rev-vdW-DF2": 1.84, "r²SCAN+rVV10": 1.91, "optB88-vdW": 1.92, "RPBE": 2.09, "range": "0.25 eV, 13% of their mean size (0.08 eV without RPBE)"}, "clean": {"rev-vdW-DF2": 1.62, "r²SCAN+rVV10": 1.78, "optB88-vdW": 1.58, "RPBE": 1.66}}, "rates": {"about": "By transition-state theory, at kT/h over the highest in free energy of the top and the two sides, with no tunnelling, diffusion or count of equivalent paths. Where two fragments meet, a constant is per site, and is to be multiplied by both coverages. The adsorbate's atoms vibrate harmonically on a rigid slab, with imaginary modes and those under 50 cm⁻¹ raised to that, which understates the entropy of what is loosely bound. They leave out the layer's own vibrations and the entropy of its arrangements. The products apart have no energy here, so no rise to them is counted.", "°C": [200, 300, 400], "forward": {"rev-vdW-DF2_zero_point_change_to_the_top_eV": -0.03, "rev-vdW-DF2_prefactor_over_the_top_at_300_°C_per_s": "1.1e+13", "log10_rate_constant_per_s": {"rev-vdW-DF2": [-6.3, -2.8, -0.4], "r²SCAN+rVV10": [-7.1, -3.5, -1.0], "optB88-vdW": [-7.2, -3.6, -1.1], "RPBE": [-9.0, -5.1, -2.3], "range": [2.7, 2.3, 1.9], "range_without_RPBE": [0.9, 0.8, 0.7]}}}, "in_rev-vdW-DF2": {"apart": {"TaCl5*": "no bond to the slab; Ta to a spectator's H", "H*": "H to 1 Si and 1 Ta"}, "along_the_path": {"before": {"eV_against_the_top_on_the_structures_mesh": -0.09, "parting_Ta1–Cl5_Å": 2.65, "forming_Cl5–H7_Å": 1.52, "bonded": "Ta to 1 Si"}, "top": {"eV_against_the_top_on_the_structures_mesh": 0.0, "parting_Ta1–Cl5_Å": 3.17, "forming_Cl5–H7_Å": 1.33, "bonded": "Ta to 1 Si"}, "after": {"eV_against_the_top_on_the_structures_mesh": 0.0, "parting_Ta1–Cl5_Å": 3.43, "forming_Cl5–H7_Å": 1.33, "bonded": "Ta to 1 Si"}}, "at_the_top": {"bonds_to_the_slab_Å": {"Ta1–Si(s)": [2.71]}, "own_bonds_Å": {"Ta1–Cl2": 2.32, "Ta1–Cl3": 2.26, "Ta1–Cl4": 2.31, "Ta1–Cl6": 2.31, "Cl5–H7": 1.33}, "bader_charge_e": -0.01, "bader_charges_e": {"Ta1": 2.11, "Cl2": -0.54, "Cl3": -0.48, "Cl4": -0.53, "Cl5": -0.33, "Cl6": -0.5, "H7": 0.27}, "work_function_eV": {"the_layer_alone": 4.7, "with_it": 4.96}, "wavenumbers_cm-1": "41i 27 33 42 62 75 76 86 102 112 132 140 144 157 319 338 348 362 374 389 2350", "to_the_nearest_spectators_Å": ["H7–H(l) 2.18", "H7–H(l) 2.42", "H7–H(l) 2.76"], "structure_Å": "Ta1 0.00 0.00 2.47; Cl2 0.69 2.20 2.24; Cl3 -2.18 0.35 2.98; Cl4 -0.12 -2.29 2.15; Cl5 3.10 -0.48 2.01; Cl6 1.11 -0.24 4.48; H7 3.52 -0.84 0.80; Si(s) 0.06 0.06 -0.24; H(l) 1.87 -1.74 -0.31; H(l) 3.73 -3.11 0.00; H(l) 5.64 -2.45 0.07"}}, "notes": ["TaCl5* is bound differently on the clean face (Ta to 5 Si and 2 Ta; Cl to 1 Si (×2); Cl to 1 Ta (×2)), so the two faces' values are of unlike states."], "doubts": ["Some of these results are doubtful; see the notes after them."], "notes_on_the_results": {"doubts": ["H*, with the layer, moves an atom of the slab by about 0.98 Å, so it doesn't simply lie on the face as that was cut.", "The top, with the layer, moves an atom of the slab by about 1.0 Å, so it doesn't simply lie on the face as that was cut.", "The new bond has already formed in the minimum before this top. DFT didn't follow the way there, so the barrier may be too low."]}, "run_times": ["a search for a fragment's layers with the learned potential PET-MAD (123 atoms): 3,215 s on 16 vCPUs (AMD EPYC).", "anneals by molecular dynamics, and relaxations with a learned potential, and not DFT (108 atoms): 115 s on one shared H100.", "relaxations with a learned potential, and not DFT (108 atoms): 1 s on one shared H100.", "rev-vdW-DF2 relaxation of a slab in our DFT code, 5 runs (108 atoms): 78 to 138 s each on 16 vCPUs (AMD EPYC, Intel Xeon).", "rev-vdW-DF2 single point on a slab in our DFT code, with a search for lower electronic states, 4 runs (108 to 115 atoms): 21 to 550 s each on 16 vCPUs (AMD EPYC, Intel Xeon).", "a search for a fragment's poses with the learned potential PET-MAD (93 atoms): 1,652 s on 16 vCPUs (AMD EPYC).", "a search for a step's saddles with the learned potential PET-MAD, 2 runs (94 to 115 atoms): 1,686 to 1,939 s each on 16 vCPUs (AMD EPYC, Intel Xeon).", "a search for a fragment's poses among spectators with the learned potential PET-MAD (114 atoms): 1,238 s on 16 vCPUs (AMD EPYC).", "rev-vdW-DF2 search for a saddle and its ends in our DFT code, with the learned potential PET-MAD choosing the steps (115 atoms): 1,893 s on 16 vCPUs (Intel Xeon).", "r²SCAN+rVV10 single point on a slab in our DFT code, with a search for lower electronic states, 2 runs (108 to 115 atoms): 430 to 553 s each on 16 vCPUs (Intel Xeon).", "optB88-vdW single point on a slab in our DFT code, with a search for lower electronic states, 2 runs (108 to 115 atoms): 122 to 139 s each on 16 vCPUs (Intel Xeon).", "RPBE single point on a slab in our DFT code, with a search for lower electronic states, 2 runs (108 to 115 atoms): 51 to 78 s each on 16 vCPUs (AMD EPYC, Intel Xeon).", "rev-vdW-DF2 force constants of an adsorbate by finite differences in our DFT code, 2 runs (115 atoms): 454 to 646 s each on 16 vCPUs (Intel Xeon)."]}